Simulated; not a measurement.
{"formula": "Cs4OsO6", "space_group": "R-3c", "property": "refractive index and optical absorption", "method": {"name": "r²SCAN by independent particles, moved to HSE06's gap, without excitons, local fields, phonons or spin–orbit coupling", "program": "dft", "known_error": "In our tests on 54 crystals with direct gaps over 1.2 eV, it missed the refractive index measured below the gap by 3% on average, while Abbe numbers were about a quarter too high, and absorption near the edge was often only half the measured."}, "notes": ["If p, d or f levels of Os form a band edge, spin–orbit coupling mixes them, which can brighten a weak or forbidden transition, though not one that parity forbids.", "The onsets share the error of HSE06's gap. In our tests on 13 compounds of Ru, Rh or Os without moments, to which it gave under 2.3 eV, HSE06's gap was always wider than the measured one, by 0.35 eV on average.", "The remaining notes are on the crystal's structure and ground state.", "The gap in r²SCAN is typically 20 to 30% too narrow, by our tests.", "With spin–orbit coupling a gap in r²SCAN is usually too narrow, so it needn't be nearer the real one than the gap without."], "caution": "Some of these results are doubtful; see the notes after them.", "structure": {"cell": {"a": 10.968, "c": 14.227}, "sites": [["Cs", "6a", 0, 0, 0.25], ["Cs", "18e", 0.3603, 0, 0.25], ["Os", "6b", 0, 0, 0], ["O", "36f", 0.0116, 0.144, 0.4244]], "relaxed_in": "r²SCAN", "starting_structure": "a calculated one from the Alexandria database"}, "values": {"refractive_index_at_long_wavelengths": 2.06, "electronic_permittivity": 4.25, "refractive_index_at_589_nm": 2.23, "refractive_index_at_589_nm_by_polarisation": {"across c": 2.21, "along c": 2.28}, "birefringence_at_long_wavelengths": 0.042, "birefringence_at_589_nm": 0.075, "abbe_number": 6.6, "onset_of_direct_absorption_at_1_per_μm_eV": 2.95, "onset_above_band_gap_eV": 0.15, "onset_of_direct_absorption_at_10_per_μm_eV": 3.09, "direct_absorption_at_589_nm_per_μm": 0, "efficiency_of_an_ideal_solar_cell_0.5_μm_thick_by_direct_absorption_percent": 5.2}, "ground_state": {"method": "r²SCAN", "program": "dft", "energy_above_hull_meV_per_atom": 0, "magnetic_order": "none"}, "notes_on_the_results": {"notes": ["Every transition is moved up by 0.89 eV, which makes the least direct gap 2.79 eV, as in HSE06. That is also its band gap.", "The transition across r²SCAN's least direct gap, at Γ, is forbidden or nearly so: its Kane energy 2|p|²/m is under 0.01 eV. The first transition at that point whose mean Kane energy is 1 eV or more lies 0.74 eV higher.", "Up to 10 eV, the mean ε₂, smoothed by 0.1 eV, has 5 peaks, of which the lowest in energy and the most prominent are 9.9 at 4.0 eV, 2.6 at 5.1 eV, 0.49 at 6.2 eV and 2.3 at 7.8 eV.", "Sunlight (AM1.5G) offers 3.1 mA/cm² above the band gap of 2.79 eV, of which a film 500 nm thick on a mirror, with no reflection at its front, absorbs 2.3. With only the radiative loss of a perfect absorber with that gap, a film's efficiency would be 5.2%.", "Spin–orbit coupling, which is left out, narrows the least direct gap by 0.19 eV, and may move the onsets by as much. The Abbe number would be lower, with the edge so near to blue light."]}, "run_times": {"this_property": ["HSE06 single point with band energies (22 atoms, 3×3×3 k-mesh, bands at 3 k-points): 26 s on 16 vCPUs (AMD EPYC).", "r²SCAN single point with independent-particle optics (22 atoms, 32 k-points, 190 bands, k·p interpolation between the k-points): 92 s on 4 vCPUs (Intel Xeon).", "r²SCAN single point with independent-particle optics (22 atoms, 32 k-points, 1 k-point for the optics, 47 empty bands): 38 s on 4 vCPUs (Intel Xeon).", "Together these used 16 vCPU-minutes."]}}